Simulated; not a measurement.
{"formula": "La4GaTeS2", "space_group": "P2/m", "property": "electric field gradients and quadrupole couplings", "method": {"name": "r²SCAN+rVV10", "program": "dft", "known_error": "In our tests on 74 crystals, 83 quadrupole couplings of various elements lay typically 10% from the measured ones, and within 25% four times in five, though small ones can be far off."}, "notes": ["The gradients are for atoms at rest. Vzz is the tensor's principal value of largest size. A coupling is the size of eQVzz/h, for the isotope's tabulated quadrupole moment Q (Stone, IAEA, INDC(NDS)-0833, 2021). A site's number counts its element's sites in the structure's order.", "Spin–orbit coupling is left out, which can move the gradients at and beside Te. In our tests it moved some heavy elements' by next to nothing, and Bi's in Bi₂Se₃ by over half."], "caution": "Some of these results are doubtful; see the notes after them.", "values": {"sites": {"La1": {"Vzz_1e21_V_per_m2": -2.66, "asymmetry": 0.37, "isotope": "139La", "quadrupole_coupling_size_MHz": 13.3, "highest_NQR_line_MHz": 2.8}, "La2": {"Vzz_1e21_V_per_m2": 3.79, "asymmetry": 0.06, "isotope": "139La", "quadrupole_coupling_size_MHz": 18.9, "highest_NQR_line_MHz": 4.05}, "Ga": {"Vzz_1e21_V_per_m2": 7.12, "asymmetry": 0.18, "Vzz_axis": "along b", "isotope": "69Ga", "quadrupole_coupling_size_MHz": 29.5, "highest_NQR_line_MHz": 14.8}, "Te": {"Vzz_1e21_V_per_m2": 4.14, "asymmetry": 0.65}, "S1": {"Vzz_1e21_V_per_m2": 1.1, "asymmetry": 0.9, "isotope": "33S", "quadrupole_coupling_size_MHz": 1.85, "highest_NQR_line_MHz": 1.04}, "S2": {"Vzz_1e21_V_per_m2": -1.67, "asymmetry": 0.62, "isotope": "33S", "quadrupole_coupling_size_MHz": 2.8, "highest_NQR_line_MHz": 1.49}}}, "structure": {"cell": {"a": 7.505, "b": 4.237, "c": 7.652, "beta": 108.59}, "sites": [["La", "2m", 0.2701, 0, 0.7704], ["La", "2n", 0.2642, 0.5, 0.2487], ["Ga", "1a", 0, 0, 0], ["Te", "1f", 0, 0.5, 0.5], ["S", "1e", 0.5, 0.5, 0], ["S", "1g", 0.5, 0, 0.5]], "relaxed_in": "r²SCAN+rVV10", "starting_structure": "a calculated one from the Alexandria database"}, "ground_state": {"method": "r²SCAN+rVV10", "program": "dft", "energy_above_hull_meV_per_atom": 68, "magnetic_order": "none"}, "notes_on_the_results": {"notes": ["By Löwdin's projections, Ga's p orbital along the axis of Vzz holds 0.72 electrons, and the two across it 0.88 each on average. These counts move charge from anions to cations, so they compare only between sites with like neighbours, and to about 0.03 electron. In our tests an imbalance of under 0.2 electron followed the gradient poorly.", "At La1, La2, Te, S1 and S2, a coarser mesh of k-points may change the gradient by up to a quarter, or by 0.04 × 10²¹ V/m² where it is small.", "Where the asymmetry is near 1, Vzz's sign and axis say little."]}, "run_times": {"this_property": ["r²SCAN+rVV10 single point with electric field gradients, 2 runs (8 atoms): 21 s (864 k-points) and 41 s (1,760 k-points) on 16 vCPUs (AMD EPYC).", "r²SCAN+rVV10 single point (8 atoms, 384 k-points): 16 s on 16 vCPUs (AMD EPYC).", "Together these used 21 vCPU-minutes."]}}